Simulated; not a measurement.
{"formula": "PdSiSe3", "space_group": "C2/m", "property": "lattice thermal conductivity", "of": {"temperature_K": 300}, "method": {"name": "the phonons' Boltzmann equation with three-phonon, four-phonon and isotope scattering, and wave-like tunnelling between branches, on forces from r²SCAN+rVV10", "program": "The DFT code, phono3py 4.13 and FourPhonon 1.3, with our own scripts for the force constants", "known_error": "In our test of r²SCAN+rVV10 near 300 K on 14 crystals of layers or chains, and none of molecules, it was typically a factor of 1.4 from the measured value, and mostly too high."}, "notes": ["The crystal is taken as perfectly ordered, and any mixing of its elements on one kind of site, as in a solid solution, would usually lower the conductivity, and greatly if their masses differ widely.", "The conductivity is a mean over directions, for the perfect lattice as it is at 0 K, whether or not that survives to this temperature.", "The force constants were fitted to the forces in 142 randomly displaced supercells, with Born charges found by perturbation theory with r²SCAN.", "Across weak bonds the value is the least sure: in three layered crystals, other random supercells moved it by 11 to 24%, and the ratio of the best direction to the worst by up to 37%.", "The strongest bonds set the cubic forces' share, which says little of a loosely held atom.", "The carriers' medians are weighted by the heat that each mode carries, and that of the free path needn't be the product of the other two. These medians follow whichever modes still carry the heat, so more scattering can raise them.", "The carriers' speed along a direction is only its part that way, and the figures that name no direction are of the mean.", "Branches are counted from the lowest at each wavevector.", "The phonons' mesh has 1,190 wavevectors, and a listed mode's share of the heat is that of all its equivalent wavevectors together. The modes nearest Γ also stand for the longer waves that the mesh misses, so their shares, and those of the lowest frequencies, depend on the mesh.", "Tunnelling between branches is in the conductivity, and is left out of the shares of the heat and of the medians.", "The grains' walls are taken to scatter every phonon. The values by axis within one grain include tunnelling.", "An element's sites are numbered in the order in which the structure lists them.", "Wavevectors q are in the reciprocal axes of the conventional cell.", "The remaining notes are on the crystal's structure and ground state.", "The gap in r²SCAN+rVV10 is typically 20 to 30% too narrow, by our tests."], "values": {"conductivity_W_per_m_K": 8.9, "conductivity_by_axis_W_per_m_K": {"a": 1.1, "b": 24, "c": 1.3}, "isotopically_pure_conductivity_W_per_m_K": 9.5, "conductivity_in_100_nm_grains_W_per_m_K": 5.7, "conductivity_by_axis_within_one_100_nm_grain_W_per_m_K": {"a": 0.65, "b": 16, "c": 0.8}, "frequency_below_which_heat_is_carried_in_100_nm_grains_cm-1": {"50%": 66, "90%": 132}, "percent_of_heat_by_the_lowest_three_branches_in_100_nm_grains": 39, "lattice_thermal_diffusivity_mm2_per_s": 5.7, "isochoric_heat_capacity_MJ_per_m3_K": 1.58, "heat_carriers": {"median_free_path_nm": 42, "median_speed_km_per_s": 2.1, "median_lifetime_ps": 18, "percent_of_heat_capacity_that_carries_half_the_heat": 4.0}, "heat_carriers_along_the_best_direction": {"median_speed_km_per_s": 2.2, "median_lifetime_ps": 17, "percent_of_heat_capacity_that_carries_half_the_heat": 3.7}, "heat_carriers_along_the_worst_direction": {"median_speed_km_per_s": 0.89, "median_lifetime_ps": 29, "percent_of_heat_capacity_that_carries_half_the_heat": 0.37}, "frequency_below_which_heat_is_carried_cm-1": {"50%": 57, "90%": 126}, "percent_of_heat_by_frequency_cm-1": {"0 to 20": 8, "20 to 40": 25, "40 to 60": 23, "60 to 80": 12, "80 to 100": 13, "100 to 120": 8, "120 to 140": 5, "140 to 160": 3, "over 160": 4}, "percent_of_heat_by_branch": {"1": 12, "2": 21, "3": 16, "4": 8, "5": 7, "6": 5, "7 to 30": 31}, "modes_that_carry_the_most_heat": [{"branch": 3, "at": "q = (1/5, 1/17, 0)", "equivalent_wavevectors": 4, "frequency_cm-1": 27, "speed_km_per_s": 4.2, "lifetime_ps": 68, "percent_of_heat": 1.6}, {"branch": 3, "at": "q = (0, 1/17, 0)", "equivalent_wavevectors": 2, "frequency_cm-1": 26, "speed_km_per_s": 4.4, "lifetime_ps": 82, "percent_of_heat": 1.4}, {"branch": 3, "at": "q = (1/5, 1/17, −1/7)", "equivalent_wavevectors": 4, "frequency_cm-1": 28, "speed_km_per_s": 4.2, "lifetime_ps": 54, "percent_of_heat": 1.2}, {"branch": 3, "at": "q = (0, 1/17, 1/7)", "equivalent_wavevectors": 4, "frequency_cm-1": 29, "speed_km_per_s": 4.0, "lifetime_ps": 43, "percent_of_heat": 0.9}, {"branch": 3, "at": "q = (2/5, 1/17, −1/7)", "equivalent_wavevectors": 4, "frequency_cm-1": 30, "speed_km_per_s": 3.7, "lifetime_ps": 46, "percent_of_heat": 0.7}, {"branch": 3, "at": "q = (2/5, 1/17, 0)", "equivalent_wavevectors": 4, "frequency_cm-1": 30, "speed_km_per_s": 3.6, "lifetime_ps": 44, "percent_of_heat": 0.6}, {"branch": 3, "at": "q = (1/5, 1/17, 1/7)", "equivalent_wavevectors": 4, "frequency_cm-1": 30, "speed_km_per_s": 3.6, "lifetime_ps": 38, "percent_of_heat": 0.5}, {"branch": 2, "at": "q = (0, 1/17, 0)", "equivalent_wavevectors": 2, "frequency_cm-1": 11, "speed_km_per_s": 2.4, "lifetime_ps": 97, "percent_of_heat": 0.5}], "heat_capacity_weighted_anharmonic_linewidth_percent_of_frequency": 0.74, "cubic_forces_at_classical_thermal_displacements_percent_of_harmonic": 17, "four_phonon_percent_of_heat_carrying_phonons_scattering": 13, "tunnelling_percent_of_conductivity": 1}, "structure": {"cell": {"a": 14.609, "b": 3.579, "c": 9.484, "beta": 105.62}, "sites": [["Pd", "4i", 0.1099, 0, 0.4716], ["Si", "4i", 0.4145, 0, 0.1965], ["Se", "4i", 0.1286, 0, 0.9604], ["Se", "4i", 0.3211, 0, 0.3549], ["Se", "4i", 0.4241, 0, 0.7116]], "relaxed_in": "r²SCAN+rVV10", "starting_structure": "a calculated one, made by putting other elements into a structure from the Materials Project or the Crystallography Open Database and relaxing it with the learned potential PET-OMat"}, "ground_state": {"method": "r²SCAN+rVV10", "program": "dft", "energy_above_hull_meV_per_atom": 0, "magnetic_order": "none"}, "notes_on_the_results": {"notes": ["The conductivity would be 24% higher without four-phonon scattering, and 22% lower in the relaxation-time approximation.", "Our own correction for the longest sound waves, which phono3py's mesh samples poorly, gives 4% of the conductivity.", "By the fitted force constants, the lowest optical mode at Γ is 35 cm⁻¹, with 73% of its kinetic energy on Se (38% on Se3 and 31% on Se2) and 25% on Pd; and the lowest mode of the waves that double the cell, at the zone-boundary point q = (1, 0, 0), is 15 cm⁻¹, moving the atoms mostly along c, with 64% of its kinetic energy on Se (22% on Se1 and 21% on Se3) and 29% on Pd. Under 40 cm⁻¹ the fit can be off by tens of cm⁻¹, and can hide a weak instability. A mode can be low because its atoms are heavy, so these shares needn't show which atom is held most loosely.", "A separate calculation of its harmonic spectrum, by frozen waves, found no imaginary mode at its own wavevectors."]}, "run_times": {"this_property": ["Drawing of randomly displaced supercells: 2 s on 4 vCPUs (AMD EPYC).", "r²SCAN+rVV10 single point, 128 runs: from 10 s (40 atoms, 2×2×2 k-mesh) to 38 s (50 atoms, 18 k-points) on 16 vCPUs (AMD EPYC), summing to 37 min.", "r²SCAN+rVV10 single point, 18 runs (30 atoms, 2×2×2 k-mesh): 28 to 38 s each on 4 vCPUs (AMD EPYC), summing to 9.4 min.", "r²SCAN DFPT permittivity and Born charges with their ground state (10 atoms, 120 k-points, further k-points of its own for the field's response): 46 s on 16 vCPUs (AMD EPYC).", "phono3py and FourPhonon, phonon Boltzmann transport with three-phonon scattering and randomly sampled four-phonon processes, after a fit of force constants to given forces (10 atoms, 1,190 three-phonon q-points): 8.5 min on 16 vCPUs (AMD EPYC).", "Together these used 13 vCPU-hours."]}}